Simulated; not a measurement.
{"formula": "ZnSnSbP", "space_group": "Cc", "property": "band gap under pressure", "method": {"name": "r²SCAN+rVV10, from cells of slightly less and more volume with the shape and atoms relaxed, at 0 K", "program": "dft", "known_error": "In our tests of r²SCAN on nine mostly stiff crystals without moments, the gap's dE/d ln V was on average 1.0 eV from the measured one and its dE/dP 7 meV per GPa, though a soft crystal's error per GPa can be many times that."}, "notes": ["The slopes leave out spin–orbit coupling, which can change them.", "The remaining notes are on the crystal's structure and ground state.", "Without spin–orbit coupling, a narrow gap in r²SCAN+rVV10 of a compound of Sb, Te, Hg or Tl can be too wide as well as too narrow."], "values": {"gap_slope_with_pressure_meV_per_GPa": null, "gap_slope_with_log_volume_eV": null, "least_direct_gap_slope_with_log_volume_eV": -5.12, "hydrostatic_bulk_modulus_GPa": 61.4}, "structure": {"cell": {"a": 8.429, "b": 8.431, "c": 7.268, "beta": 125.34}, "sites": [["Zn", "4a", 0, 0.1494, 0], ["Sn", "4a", 0.0378, 0.3886, 0.5008], ["Sb", "4a", 0.1316, 0.1097, 0.7513], ["P", "4a", 0.1564, 0.3652, 0.2499]], "relaxed_in": "r²SCAN+rVV10", "starting_structure": "a calculated one from the Open Quantum Materials Database"}, "ground_state": {"method": "r²SCAN+rVV10", "program": "dft", "energy_above_hull_meV_per_atom": 24, "band_gap_eV": 0.59, "band_gap_with_spin_orbit_eV": 0.53, "magnetic_order": "none"}, "notes_on_the_results": {"notes": ["With 2% less and more volume (steps of 0.02 in ln V), and the shape and atoms relaxed, the pressure changes by +1.28 and −1.17 GPa, which is a bulk modulus of 61.4 GPa. Each 1% of volume changes a by 0.34%, b by 0.34% and c by 0.33%, and the angles too.", "The r²SCAN+rVV10 gap changes by +82 meV when squeezed and by −101 meV when stretched. Those make no single slope, as the bottom of the conduction bands moves to another k-point when squeezed. The squeezed side alone gives a dE/d ln V of −4.10 eV and the stretched side −5.07, and neither counts as a result.", "The least direct gap changes by +103 meV when squeezed and by −101 meV when stretched, so its dE/d ln V is −5.12 eV and its dE/dP is 83.4 meV per GPa."]}, "run_times": {"this_property": ["r²SCAN+rVV10 relaxation in a fixed cell, 7 runs (8 atoms, 200 k-points): from 11 s (1 step) to 18 s (4 steps) on 16 vCPUs (AMD EPYC), summing to 1.8 min.", "r²SCAN+rVV10 single point with band energies, 3 runs (8 atoms, bands at 59 k-points): from 8 s (120 k-points) to 9 s (5×5×5 k-mesh) on 16 vCPUs (AMD EPYC), summing to 26 s.", "Together these used 36 vCPU-minutes."]}}